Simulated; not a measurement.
{"formula": "V6NiGe", "space_group": "Pm-3", "property": "electric field gradients and quadrupole couplings", "method": {"name": "r²SCAN", "program": "dft", "known_error": "In our tests on 74 crystals, none a known magnet or with a U, 83 quadrupole couplings lay typically 10% from the measured ones, but small ones can be far off, and in four salts with nearly degenerate d orbitals Fe's Mössbauer splittings were mostly 1.6 to 3 times too large."}, "notes": ["The gradients are for atoms at rest. Vzz is the tensor's principal value of largest size. A coupling is the size of eQVzz/h, for the isotope's tabulated quadrupole moment Q (Stone, IAEA, INDC(NDS)-0833, 2021).", "The gradients are those of the magnetic state, whose order, uneven filling of the orbitals or slight distortion can give a site a gradient or an asymmetry that the structure's symmetry forbids. Where it makes a site's atoms differ, the largest is given. An NQR line leaves out the hyperfine field of that order, which would split it."], "caution": "Some of these results are doubtful; see the notes after them.", "structure": {"cell": {"a": 4.692}, "sites": [["V", "6f", 0.2443, 0, 0.5], ["Ni", "1a", 0, 0, 0], ["Ge", "1b", 0.5, 0.5, 0.5]], "relaxed_in": "r²SCAN", "starting_structure": "a calculated one from the Open Quantum Materials Database"}, "values": {"sites": {"V": {"Vzz_1e21_V_per_m2": -2.64, "asymmetry": 0.87, "Vzz_axis": "along ⟨100⟩", "isotope": "51V", "quadrupole_coupling_size_MHz": 3.32, "highest_NQR_line_MHz": 0.654}, "Ni": {"Vzz_1e21_V_per_m2": 0.0}, "Ge": {"Vzz_1e21_V_per_m2": 0.0}}}, "ground_state": {"method": "r²SCAN", "program": "dft", "energy_above_hull_meV_per_atom": 32, "magnetic_order": "ferromagnetic"}, "notes_on_the_results": {"notes": ["By Löwdin's projections, V's d orbitals hold 4.05 electrons, and dxy + dx²−y² − (dxz + dyz)/2 − dz² is +0.12, with z along the axis of Vzz. These counts move charge from anions to cations, so they compare only between sites with like neighbours, and to about 0.03 electron. A positive imbalance makes Vzz more positive, but uneven p orbitals, which aren't counted, often outweigh it.", "Where the asymmetry is near 1, Vzz's sign and axis say little.", "The remaining notes are on the crystal's structure and ground state.", "DFT often gives a metal weak moments that the real one lacks, so this one's may not be real."]}, "run_times": {"this_property": ["r²SCAN single point with electric field gradients, 2 runs (8 atoms, spin-polarised): 13 s (2,000 k-points) and 34 s (4,000 k-points) on 16 vCPUs (AMD EPYC).", "r²SCAN single point (8 atoms, 864 k-points, spin-polarised): 35 s on 4 vCPUs (AMD EPYC).", "Together these used 15 vCPU-minutes."]}}